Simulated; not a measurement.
{"formula": "ZrMoO4", "space_group": "I4_1/amd", "property": "band gap", "method": {"name": "HSE06, without phonons or spin–orbit coupling", "program": "dft", "known_error": "In our one test on a magnet of a 4d or 5d metal HSE06's gap was about 2 eV wider than the measured one, and in 44 magnetic insulators of 3d metals it missed by 0.7 eV on average."}, "notes": ["Those differ slightly, which adds to the error of any difference between the runs, and can by itself fail a check.", "The least direct gap is taken within one spin.", "HSE06's band edges were sought on its k-mesh, at points where the ground state's bands lie at or near their edges, and where its own levels pointed to a narrower gap. So a place that symmetry doesn't fix is usually taken from those bands, and is only rough.", "Excitations within a partly filled d shell can absorb light far below this gap.", "An atomic sphere holds only a third to three quarters of a 4d or 5d ion's spin.", "Coordinates of k are in the reciprocal axes of the conventional cell.", "The remaining notes are on the crystal's structure and ground state.", "The gap in r²SCAN+U may be too narrow, but a U on Mo or W can also open a gap in a crystal that is really a metal.", "r²SCAN+U can choose the wrong magnetic order, or give one to a crystal that really has none."], "caution": "Some of these results are doubtful; see the notes after them.", "values": {"band_gap_eV": 3.02, "gap_type": "between opposite spins", "valence_top_at": "zone-boundary point k = (0.5, 0, 0.5)", "conduction_bottom_at": "Γ", "least_direct_gap_eV": 3.48, "least_direct_gap_at": "near k = (0.4, 0.4, 0.37)", "sizes_of_the_largest_moments_within_atomic_spheres_μB": {"Mo": 1.29}}, "structure": {"origin_choice": 2, "cell": {"a": 5.018, "c": 10.034}, "sites": [["Zr", "4a", 0, 0.75, 0.125], ["Mo", "4b", 0, 0.25, 0.375], ["O", "16f", 0.2562, 0, 0]], "relaxed_in": "r²SCAN+U (U = 2.7 eV on Mo)", "starting_structure": "a calculated one from the Alexandria database"}, "ground_state": {"method": "r²SCAN+U", "program": "dft", "energy_above_hull_meV_per_atom": 46, "band_gap_eV": 2.77, "magnetic_order": "ferromagnetic"}, "notes_on_the_results": {"notes": ["The valence top is in the majority spin, and the conduction bottom in the other.", "HSE06 can hold up moments and open a false gap in a compound of a 4d or 5d metal that is really a metal, as many ruthenates and molybdates are.", "The remaining notes are on the crystal's structure and ground state.", "The gap depends on the magnetic order: on the k-points of the final runs in r²SCAN+U, an order with opposed spins at +1.4 meV per Mo has a gap about 0.4 eV wider than the given order's."]}, "run_times": {"this_property": ["HSE06 single point with band energies (12 atoms, 75 k-points, bands at 8 k-points, spin-polarised): 24 s on 16 vCPUs (AMD EPYC).", "PBEsol+U single point, 2 runs (12 atoms, 16 k-points, spin-polarised): 4 to 6 s each on 4 vCPUs (AMD EPYC).", "PBEsol+U search for the lowest filling of the orbitals (12 atoms, 16 k-points, spin-polarised, light settings): 3 s on 4 vCPUs (AMD EPYC).", "HSE06 single point with band energies (12 atoms, 75 k-points, bands at 8 k-points, spin-polarised): 1.9 min on 16 vCPUs (AMD EPYC).", "Together these used 37 vCPU-minutes."]}}